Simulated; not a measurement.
{"formula": "ScTa2Fe9", "space_group": "R-3m", "property": "magnetocrystalline anisotropy and orbital moments", "method": {"name": "r²SCAN with spin–orbit coupling, in the projected form, by second variation, summed by tetrahedra, without the spins' canting", "program": "dft", "known_error": "On 20 ferromagnetic metals in our tests, given their measured structures and orders, it had the measured easy direction for 16 and the anisotropy constant within a factor of two for 10, but another order can reverse its sign. r²SCAN has no unique form for spins that can tilt. On 60 random magnets with small cells, in the DFT code but with smearing, older PAW data and coarser k-meshes, the spin–orbit part in its multicollinear form, which we trust less, differed from the projected form's by a median of 21%, and had the other sign for 6."}, "notes": ["The anisotropy field is 2K/M, the magnetic hardness is √(K/μ₀M²), and the bound on the energy product is for a coercivity as large as that field.", "With so heavy an element, second variation can be a third off a self-consistent result.", "The anisotropy is for 0 K, and includes the dipolar energy. We haven't tested the orbital moments against measurements.", "An element's sites are numbered as they come in the structure.", "The remaining notes are on the crystal's structure and ground state.", "r²SCAN puts the magnetic metals Cr, Fe and Co too low in energy beside many of their compounds, so one that has been made can seem unstable, most of all where that element is among its competing phases.", "r²SCAN can give a metal moments that are too large, or that the real one lacks, and can choose the wrong order."], "values": {"anisotropy_constant_MJ_per_m3": 4.17, "anisotropy_energy_meV_per_magnetic_atom": 0.47, "easy_axis": "c", "direction_is_clear_of_the_k_point_error": true, "anisotropy_field_T": 7.9, "magnetic_hardness_parameter": 1.73, "bound_on_the_energy_product_kJ_per_m3": 347, "spin_magnetisation_T": 1.32, "orbital_moments_μB": {"spins along c": {"Sc": -0.002, "Ta": -0.041, "Fe1": 0.076, "Fe2": 0.044, "Fe3": 0.049}, "spins along a": {"Sc": -0.004, "Ta": -0.037, "Fe1": 0.045, "Fe2": 0.049, "Fe3": 0.053}}}, "structure": {"cell": {"a": 4.872, "c": 23.591}, "sites": [["Sc", "3a", 0, 0, 0], ["Ta", "6c", 0, 0, 0.1434], ["Fe", "3b", 0, 0, 0.5], ["Fe", "6c", 0, 0, 0.3333], ["Fe", "18h", 0.1652, 0.8348, 0.248]], "relaxed_in": "r²SCAN", "starting_structure": "a calculated one from the Alexandria database"}, "ground_state": {"method": "r²SCAN", "program": "dft", "energy_above_hull_meV_per_atom": 29, "magnetic_order": "ferrimagnetic"}, "notes_on_the_results": {"notes": ["Spin–orbit coupling is added to the collinear state by second variation. In r²SCAN the spin moments within atomic spheres are Sc −0.42, Ta −0.64, Fe1 2.29, Fe2 2.69, Fe3 2.42 μB. The magnetic atoms are taken to be those of Fe1, Fe2 and Fe3.", "The easy axis is c. Spins at right angles to it, along a, cost 0.47 meV per magnetic atom more, so K = 4.17 MJ/m³, to within about 0.11 from the k-points and how they are summed.", "In meV per magnetic atom, the energy along a less that along c is made of +0.43 from spin–orbit coupling in second variation with smearing, +0.02 from removing the smearing and +0.02 from the dipolar fields between the atoms (without a sample's shape). Half the change in each element's spin–orbit energy is Sc +0.00, Ta +0.43, Fe +0.00. That splits what two elements cause together equally between them, and would add up to the first part if second order were exact.", "Orbital moments are means over a site's atoms, projected on orthogonalised (Löwdin) atomic orbitals, in second variation, and positive where parallel to the atom's spin.", "The dipolar part is summed over the spin density of the run without spin–orbit coupling. It leaves out each atom's field on itself, taking an atom to be all the points that lie nearest to it.", "In its projected form, r²SCAN sees the spin density only along the direction that is being tested, so a tilt of the spins away from that direction has no exchange field. Symmetry lets the spins cant when they lie along some of these directions. The projected form leaves out the energy of that canting, which can exceed the whole anisotropy, and reverse its sign.", "The finest k-mesh has 2,048 points. The directions' energies are summed on it by tetrahedra, which have no smearing but converge more slowly with the k-mesh. The density, the spin and orbital moments and the elements' shares have a Gaussian smearing of 0.1 eV. The PAW data and the cutoff, of 561 eV, are the defaults of the DFT code."]}, "run_times": {"this_property": ["r²SCAN single point (12 atoms, 256 k-points, spin-polarised): 39 s on 4 vCPUs (Intel Xeon).", "NumPy and SciPy, dipolar sum over the spin density: 9 s on 4 vCPUs (Intel Xeon).", "r²SCAN single point with force-theorem magnetic anisotropy, continued from the converged state (12 atoms, 256 k-points, 2,048-point k-mesh for the non-self-consistent bands, spin-polarised): 6.4 min on 4 vCPUs (Intel Xeon).", "Together these used 29 vCPU-minutes."]}}